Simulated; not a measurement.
{"formula": "MoS2", "space_group": "P6_3/mmc", "property": "Seebeck coefficient against doping and temperature", "of": {"carriers": "electrons"}, "method": {"name": "Boltzmann equation at a constant relaxation time, on HSE06's bands with spin–orbit coupling, as our own script fitted them to its levels and r²SCAN's", "program": "The DFT code and BoltzTraP2 26.3.1", "known_error": "In our only tests with gaps over 1 eV in r²SCAN, on three oxides and TiCoSb, whose gaps reach 2.2 eV, it fell short of all 14 measured coefficients, typically by a third. Our checks add no k-points between the lines that a note describes, so a value can occasionally be off by several times what they show, above all where many bands cross near an edge, as in a supercell."}, "notes": ["Each mass is that of one parabolic band with as many electrons and the same conductivity or Seebeck coefficient.", "The values without an axis are for grains of all orientations side by side.", "While one sign of carrier conducts, the coefficient depends on how the relaxation time changes with energy, and not on its length. The second set of values has scattering in proportion to the density of states, which in doped crystals missed measurements by more, nearly always falling short, and sometimes had the wrong sign.", "Doping only moves the Fermi level in the static crystal's bands, which is crude at 10²¹ per cm³. Phonon drag and polarons are left out, and whether the crystal can be so doped or so heated isn't calculated."], "caution": "Some of these results are doubtful; see the notes after them.", "structure": {"cell": {"a": 3.173, "c": 12.435}, "sites": [["Mo", "2c", "1/3", "2/3", 0.25], ["S", "4f", "1/3", "2/3", 0.6249]], "relaxed_in": "r²SCAN+rVV10", "starting_structure": "a measured one from the Crystallography Open Database"}, "values": {"net_doping_per_cm3": [1e+18, 1e+19, 1e+20, 1e+21], "seebeck_coefficient_microvolt_per_K": {"300 K": [-634, -436, -241, -80], "600 K": [-716, -518, -321, -138], "900 K": [-762, -565, -367, -177]}, "seebeck_coefficient_with_scattering_by_density_of_states_microvolt_per_K": {"300 K": [-596, -398, -205, -54], "600 K": [-675, -477, -280, -99], "900 K": [-712, -520, -323, -133]}, "seebeck_coefficient_by_axis_microvolt_per_K": {"a": {"300 K": [-626, -428, -234, -75], "600 K": [-709, -511, -314, -132], "900 K": [-755, -557, -360, -170]}, "c": {"300 K": [-720, -520, -314, null], "600 K": [-768, -569, -369, -168], "900 K": [-801, -604, -405, -206]}}, "conductivity_over_relaxation_time_1e18_per_ohm_m_s": {"300 K": [0.045, 0.45, 4.5, 41], "600 K": [0.041, 0.41, 4.1, 38], "900 K": [0.037, 0.37, 3.7, 34]}, "conductivity_over_relaxation_time_by_axis_1e18_per_ohm_m_s": {"a": {"300 K": [0.063, 0.63, 6.1, 51], "600 K": [0.054, 0.54, 5.3, 47], "900 K": [0.047, 0.47, 4.6, 42]}, "c": {"300 K": [0.01, 0.1, 1.2, 19], "600 K": [0.016, 0.16, 1.6, 19], "900 K": [0.018, 0.18, 1.8, 19]}}, "undoped_seebeck_coefficient_microvolt_per_K": {"900 K": -62}, "undoped_seebeck_coefficient_with_scattering_by_density_of_states_microvolt_per_K": {"900 K": 690}, "undoped_seebeck_coefficient_by_axis_microvolt_per_K": {"a": {"900 K": -141}, "c": {"900 K": null}}, "undoped_conductivity_over_relaxation_time_1e18_per_ohm_m_s": {"900 K": 0.0015}, "undoped_conductivity_over_relaxation_time_by_axis_1e18_per_ohm_m_s": {"a": {"900 K": 0.0018}, "c": {"900 K": 0.001}}, "undoped_carriers_of_each_sign_per_cm3": {"900 K": 2e+16}, "fermi_level_above_the_conduction_band_bottom_eV": {"300 K": [-0.13, -0.07, -0.01, 0.11], "600 K": [-0.31, -0.19, -0.07, 0.09], "900 K": [-0.52, -0.34, -0.16, 0.05]}, "conductivity_mass_in_electron_masses": {"300 K": [0.62, 0.62, 0.63, 0.7], "600 K": [0.69, 0.69, 0.69, 0.75], "900 K": [0.76, 0.76, 0.77, 0.82]}, "seebeck_mass_in_electron_masses": {"300 K": [3.0, 3.0, 2.9, 2.8], "600 K": [2.8, 2.8, 2.8, 2.7], "900 K": [2.7, 2.7, 2.7, 2.6]}, "highest_power_factor_over_relaxation_time_1e10_W_per_m_K2_s": {"300 K": 32, "600 K": 73, "900 K": 110}, "doping_at_that_power_factor_per_cm3": {"300 K": 3e+20, "600 K": 8e+20, "900 K": 1e+21}, "seebeck_coefficient_at_that_power_factor_microvolt_per_K": {"300 K": -147, "600 K": -157, "900 K": -177}, "gap_of_these_bands_eV": 1.46}, "ground_state": {"method": "r²SCAN+rVV10", "program": "dft", "energy_above_hull_meV_per_atom": 0, "magnetic_order": "none"}, "notes_on_the_results": {"notes": ["The bands are r²SCAN's, corrected by a fit to HSE06's own levels at 50 k-points. Near the edges the fit misses a point that is left out of it by about 5 meV, on average.", "The bands have a gap of 1.46 eV.", "The sums count the calculated bands' states within 1.2 eV of the band edges, with BoltzTraP2's limit on the Fermi function's argument (fd._FD_XMAX) set to 60. For the second set, our script finds the mean squared velocity at each energy in bins of 0.005 meV, on up to eight randomly shifted k-meshes.", "BoltzTraP2 interpolated the bands from 357 k-points that symmetry leaves distinct, and misses further points near the edges by about 1 meV. The crystal's lattice planes lie up to 12.4 Å apart, so each k-point near a band edge was put on a line of 12 across the zone, at right angles to those planes. As a check, the sums were repeated with lines of half as many, and with a Fourier series that is smoother from one line to the next, each time with other random shifts. That changes the given tables of Seebeck coefficients and conductivities by 5% or less, with a coefficient's size taken as at least 86 μV/K and at most 500. Any that it changes by over 5%, or doesn't give, is null, as is an axis's coefficient wherever its conductivity is. So is any mass or power factor that rests on one, or itself changes by over 10%, or whose best doping isn't settled.", "The undoped values hang on the gap, and the coefficient above all on the assumption that electrons and holes have the same relaxation time. At 900 K the two sets disagree even in its sign, so the bands alone don't settle it. At 900 K they hold only for a perfect crystal, since a real one's defects can outnumber so few carriers. At 300 and 600 K so few carriers cross the gap that they aren't given.", "The highest power factor is sought among the dopings of 10¹⁷ to 10²¹ per cm³ that give the coefficient the carriers' own sign, and leave the Fermi level within 0.5 eV of the gap. At 900 K it is still rising at one of those limits.", "The remaining notes are on the crystal's structure and ground state.", "At its size, the gap in r²SCAN+rVV10 is typically 20 to 40% too narrow, by our tests, and can be under half the real one."]}, "run_times": {"this_property": ["r²SCAN single point, 2 runs (6 atoms): 2 s (98 k-points) and 8 s (432 k-points) on 4 vCPUs (Intel Xeon).", "r²SCAN single point with band energies, 3 runs (6 atoms, 98 k-points): from 2 s (bands at 21 k-points) to 5 s (bands at 79 k-points) on 4 vCPUs (Intel Xeon), summing to 9 s.", "r²SCAN+SOC single point with band energies, 4 runs (6 atoms, 98 k-points): from 19 s (bands at 16 k-points) to 49 s (bands at 38 k-points) on 4 vCPUs, summing to 2.2 min.", "r²SCAN+SOC single point with band energies, 2 runs (6 atoms, 98 k-points): 19 s (bands at 118 k-points) and 83 s (bands at 219 k-points) on 16 vCPUs.", "Gaussian-process model of a hybrid's correction to the bands, 3 runs: 2 s each on 4 vCPUs (AMD EPYC), summing to 6 s.", "HSE06+SOC single point with band energies, 2 runs (6 atoms, 98 k-points, light settings): 3.7 min (bands at 15 k-points) and 4.3 min (bands at 19 k-points) on 16 vCPUs (AMD EPYC).", "BoltzTraP2, band interpolation and Boltzmann transport, 3 runs (6 atoms, 6 bands): from 15 s to 18 s (both of those: 357 irreducible k-points) on 4 vCPUs (AMD EPYC), summing to 50 s.", "Together these used 2.8 vCPU-hours."]}}